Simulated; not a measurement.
{"formula": "RbNaZnS2", "space_group": "C2/c", "property": "orbital make-up of the electronic states", "method": {"name": "r²SCAN+rVV10, with Löwdin's projections of the states", "program": "our DFT code", "known_error": "In our tests on 61 crystals, our DFT code and VASP agreed within 0.05 eV on a centre and 1 point on a share nine times in ten, but another choice of orbitals often changes a share by 10 to 60% of itself, and typically moves a centre by 0.1 eV, or by 0.3 for an early metal's d and 0.7 for a metal's p."}, "notes": ["Our DFT code projects the states on free atoms' orbitals, made orthogonal by Löwdin's method, and our own script averages over energy, so counts and shares are approximate.", "A shell's centre is the mean energy of the middle 80% of its filled states, over all its element's atoms, and its marks are the means around their 10% and 90% points. Its count includes its share of the bonds, so a formally empty shell has one too.", "In our tests against measurement (in arXiv:1505.05245 and arXiv:2007.11150), r²SCAN put the d states of Zn and Cd 1.6 to 3.2 eV too high.", "Energies are from the valence-band top, and states are counted down to −17 eV. A shell may have gaps between its marks, so its centre is a mean and needn't be a level. Weight in a distant band can pull a mark far out, and the centre too.", "The shares of the highest filled and the lowest empty state are means over any states that are degenerate with them. Those within 0.3 eV can differ, since a flatter band nearby can outweigh that state.", "These states are calculated without spin–orbit coupling, which would split Rb 4p.", "The remaining notes are on the crystal's structure and ground state.", "The gap in r²SCAN+rVV10 is typically 20 to 30% too narrow, by our tests."], "caution": "Some of these results are doubtful; see the notes after them.", "values": {"filled_shells": {"Rb 4p": {"electrons_per_atom": 6.0, "centre_eV": -10.56, "lower_mark_eV": -10.9, "upper_mark_eV": -10.4}, "Zn 3d": {"electrons_per_atom": 10.0, "centre_eV": -5.67, "lower_mark_eV": -5.8, "upper_mark_eV": -5.2}, "S 3p": {"electrons_per_atom": 5.3, "centre_eV": -1.45, "lower_mark_eV": -3.8, "upper_mark_eV": -0.4}}, "shares_within_0.3_eV_of_the_valence_band_top_percent": {"S 3p": 92, "Zn 3d": 5, "the rest": 3}, "shares_within_0.3_eV_of_the_conduction_band_bottom_percent": {"S 3p": 5, "the rest": 94}, "shares_of_the_highest_filled_state_percent": {"S 3p": 93, "Zn 3d": 6, "the rest": 2}, "shares_of_the_lowest_empty_state_percent": {"S 3p": 1, "the rest": 99}}, "structure": {"cell": {"a": 8.029, "b": 11.631, "c": 6.39, "beta": 123.35}, "sites": [["Rb", "4e", 0, 0.1218, 0.25], ["Na", "4e", 0, 0.7609, 0.25], ["Zn", "4e", 0, 0.4963, 0.25], ["S", "8f", 0.1837, 0.3929, 0.1288]], "relaxed_in": "r²SCAN+rVV10", "starting_structure": "a calculated one, made by putting other elements into a structure from the Materials Project or the Crystallography Open Database and relaxing it with the learned potential PET-OMat"}, "ground_state": {"method": "r²SCAN+rVV10", "program": "our DFT code", "energy_above_hull_meV_per_atom": 17, "magnetic_order": "none"}, "notes_on_the_results": {"notes": ["The highest energy at which Rb 4p holds most of the states is −10.31 eV, and the next band begins 4.30 eV above that.", "The rest of the states lies in shells that aren't named, such as most elements' outer s, or in no orbital, as between the atoms. At the conduction-band bottom it is so large that the named shells are a poor description. Most metals' empty p shells aren't projected on, so their neighbours' counts and shares take in part of that weight."]}, "run_times": {"this_property": ["Our DFT code, r²SCAN+rVV10 single point with density of states (10 atoms, 5×5×5 k-mesh, 10×10×10 k-mesh for the density of states): 41 s on 16 vCPUs (Intel Xeon)."]}}